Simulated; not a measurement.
{"formula": "NaEuCoH6", "space_group": "F-43m", "property": "band gap", "method": {"name": "HSE06, without phonons or spin–orbit coupling", "program": "our DFT code", "known_error": "In our tests on three rock-salt chalcogenides of divalent europium, HSE06's gap was 1 to 1.5 eV narrower than the measured one, and we have no test on its other compounds."}, "notes": ["With divalent europium this gap depends on the code: VASP's is usually about 0.3 eV narrower than our DFT code's.", "If this gap lies between the filled and the empty d levels of Co, HSE06 may overstate it, since in pyrite it sets such levels over 1 eV farther apart than GW does (Zhang and Jiang, 2021, Front. Chem. 9, 747972).", "HSE06 with spin–orbit coupling isn't set up here for magnets.", "The remaining notes are on the crystal's structure and ground state.", "r²SCAN can make the volume of a compound of divalent Eu 5% too small.", "r²SCAN can choose the wrong magnetic order in a metal."], "caution": "The crystal's structure or ground state is in some doubt; see the notes after the results.", "structure": {"cell": {"a": 7.095}, "sites": [["Na", "4a", 0, 0, 0], ["Eu", "4b", 0.5, 0.5, 0.5], ["Co", "4c", 0.25, 0.25, 0.25], ["H", "24g", 0.032, 0.25, 0.25]], "relaxed_in": "r²SCAN", "starting_structure": "a calculated one, made by putting other elements into a structure from the Materials Project or the Crystallography Open Database and relaxing it with the learned potential PET-OMat"}, "values": {"band_gap_eV": 1.45, "gap_type": "direct", "valence_top_at": "X", "conduction_bottom_at": "X", "least_direct_gap_eV": 1.45, "band_gap_with_spin_orbit_eV": null}, "ground_state": {"method": "r²SCAN", "program": "our DFT code", "energy_above_hull_meV_per_atom": 0, "band_gap_eV": 0.0, "magnetic_order": "ferromagnetic"}, "notes_on_the_results": {"notes": ["Both edges belong to the majority spin.", "The valence bands are as high at W, to within 0.01 eV.", "The structure was relaxed as a metal's, since r²SCAN leaves it no gap.", "The remaining notes are on the crystal's structure and ground state.", "r²SCAN puts europium's filled 4f states too high, which often closes a gap, and then makes its magnetic order unreliable. In that functional the crystal's electrons nearly fill whole bands, so the real one may well be a semiconductor."]}, "run_times": {"this_property": ["Our DFT code, HSE06 single point with band energies (9 atoms, 6×6×6 k-mesh, bands at 2 k-points, spin-polarised): 29 s on 16 vCPUs (Intel Xeon)."]}}